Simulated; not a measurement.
{"material": "Mo(110) on LiTaO₃(11−20) (lithium niobate structure)", "family": "metal films on oxides and halides", "design": {"metal": "Mo(110)", "substrate": "LiTaO3(11-20)"}, "interface": "Mo(110) on LiTaO₃(11−20) (lithium niobate structure)", "metal_structure": "bcc", "model": "A clean film on a clean face, at 0 K. It is strained to a common cell with at least six of its atoms to a layer, and never to a smaller one or a multiple of that, even where the two lattices match, so it usually meets the face at many different sites. The work of adhesion is the work to part them, or twice the metal's surface energy if that is less. The contact angle follows from it by the Young–Dupré equation.", "method": "r²SCAN+rVV10 with PAW, in the DFT code. The learned potential PET-MAD searched for the face's reconstruction and the film's placing, and DFT relaxed the lowest that it found, with the ceramic's lower half held and the film's outer layers rigid. There is no dipole correction. The search had left different reconstructions on the slab's top and its underside, and the film was laid on each. The first is the top's, and the second is the underside's, copied to the top. The work is counted from the more stable interface, which is the first, to the lower of the two bare slabs and of the two free films. The structures, the distances and the work before the sides relax are that interface's. The ceramic's surface energy is that of a slab with the lower of those two reconstructions on both sides, by r²SCAN+rVV10, with its own PAW datasets and a smooth cutoff centred on 540 eV. Each material's crystal, the ceramic's surface energy and the metal's were calculated once beforehand, and aren't among this design's timed runs. The crystals are from the DFT code, and a surface energy whose method isn't given above is from the DFT code.", "check_against_measurements": {"summary": "The work of adhesion was compared with published wetting, mostly read at second hand (Harding 1970, Ogino 1973, Li 1992, Gladkikh 2015, and others). Nearly all is of liquid drops, whose works were divided by 0.78, the median ratio of the liquids' measured tensions to the calculated surface energies. On 46 pairs, changes were 0.73 J/m² off, against 0.84 for predicting none, but changes of substrate alone were no better than predicting none, and Fe, Co and Ni on silica came out about 1 J/m² too low. So the least change is supported only for a change of metal. A single contact angle, fitted to all pairs, does better, at 0.60. Pairs that reacted in the laboratory were left out, though some are allowed here, such as Ti on MgO. The angle was not scored, and the height and the barrier are unchecked. Three pairs that were found later, on Y₂O₃ and BaTiO₃, were missed by 0.4 to 0.6 J/m², and leave those figures nearly as they are. Only 16 of the listed crystals were compared, so the rest are unchecked, as are films of Sb, Bi and compounds.", "properties": {"work of adhesion": {"bar": "missed, with an error in a change of 0.73 J/m² where at most 0.45 was allowed, and 73% of signs right where 80% were needed", "least_change_taken_as_resolved": "0.8 J/m²"}}, "failed": {"a work of adhesion's change between two substrates": "an error in a change of 0.68 J/m², against a bar of 0.45 and 0.60 for predicting no change"}}, "warnings": ["There is no Hubbard U, and no spin unless the metal is a magnet, so electrons that pass to the oxide's cations are poorly described."], "caution": "Some of these results are doubtful; see the notes after them.", "work_of_adhesion_J_per_m2": 1.99, "work_to_part_J_per_m2": 1.99, "work_to_part_before_sides_relax_J_per_m2": 4.16, "work_to_part_by_PET_MAD_J_per_m2": null, "given_back_as_sides_relax_J_per_m2": null, "contact_angle_degrees": 114, "metal_surface_energy_J_per_m2": 3.37, "ceramic_surface_energy_mean_of_both_faces_J_per_m2": 1.48, "first_layer_above_highest_ceramic_atom_angstrom": 1.5, "first_layer_to_nearest_ceramic_atom": {"Mo–O": {"least_angstrom": 2.12, "mean_angstrom": 2.21, "film_atoms": 6, "film_atoms_near_the_least": 6, "near_means_within_angstrom": 0.35}, "Mo–Li": {"least_angstrom": 2.86, "mean_angstrom": 3.28, "film_atoms": 6, "film_atoms_near_the_least": 3, "near_means_within_angstrom": 0.35}, "Mo–Ta": {"least_angstrom": 2.76, "mean_angstrom": 3.07, "film_atoms": 6, "film_atoms_near_the_least": 4, "near_means_within_angstrom": 0.35}}, "in_the_top_angstrom_of_a_cell_of_the_bare_face": "3 O, 2 Li and 1 Ta, for the reconstruction under the film", "area_angstrom2": 40.6, "film_principal_strains": [0.032, -0.0604], "angle_as_laid_between_film_shortest_in_plane_bond_and_face_shortest_repeat_degrees": 0.0, "k_mesh": [5, 4, 1], "electron_barrier_with_HSE06_edges_eV": 1.11, "ceramic_HSE06_gap_on_its_mesh_eV": 5.5, "barrier_range_over_the_middle_atoms_eV": 0.64, "barrier_definition": "The bulk's HSE06 conduction edge, lined up on the electrostatic potential at the slab's middle atoms, less the slab's r²SCAN+rVV10 Fermi level. The range is the span of those atoms' line-ups. That span is between single sites of a thin, relaxed slab, and isn't the mean's error. In 173 test designs the innermost atoms alone moved the mean by at most about 0.25 eV.", "crystals": ["LiTaO₃ is indexed in R3c, with a = 5.116 Å, c = 13.763 Å, as DFT relaxed it. It started from the Crystallography Open Database's entry 2101846, which PET-MAD relaxed first."], "structure_relaxed_by_PET_MAD": {"cell_angstrom": [[0.481, 5.435, 0.0], [-7.479, 0.0, 0.0], [0.0, 0.0, 29.758]], "elements": ["O", "O", "O", "Li", "Li", "Ta", "Ta", "O", "O", "O", "O", "O", "O", "Li", "Li", "Ta", "Ta", "O", "O", "O", "O", "O", "O", "Li", "Li", "Ta", "Ta", "O", "O", "O", "O", "O", "O", "Li", "Li", "Ta", "Ta", "O", "O", "O", "Mo", "Mo", "Mo", "Mo", "Mo", "Mo", "Mo", "Mo", "Mo", "Mo", "Mo", "Mo", "Mo", "Mo", "Mo", "Mo", "Mo", "Mo", "Mo", "Mo", "Mo", "Mo", "Mo", "Mo"], "positions_angstrom": [[-5.466, 0.146, 5.868], [-0.092, 4.885, 6.548], [-7.205, 2.365, 6.185], [-6.221, 3.917, 5.5], [-3.553, 5.169, 7.16], [-0.966, 3.341, 7.436], [-6.665, 0.72, 7.097], [-2.742, 3.482, 7.128], [-5.316, 4.712, 8.332], [-0.912, 1.531, 8.319], [-0.644, 4.174, 9.078], [-5.748, 1.802, 8.541], [-3.409, 0.478, 9.152], [-4.297, 3.025, 8.436], [-7.16, 2.681, 9.97], [-5.335, 0.293, 9.916], [-1.669, 0.529, 9.919], [-7.137, 0.518, 10.551], [-1.796, 2.178, 10.812], [-4.433, 4.107, 10.859], [-4.688, 1.397, 11.496], [-1.536, 4.933, 11.545], [-6.891, 3.19, 11.841], [-7.092, 5.488, 12.466], [-3.16, 5.411, 12.407], [-1.346, 3.11, 12.476], [-5.055, 3.053, 12.358], [-3.175, 3.258, 13.08], [-5.394, 4.801, 13.459], [-0.894, 1.601, 13.579], [-0.731, 4.289, 14.018], [-5.498, 2.169, 14.146], [-3.39, 0.489, 14.289], [-3.482, 2.834, 14.923], [-7.143, 2.949, 14.845], [-5.189, 0.422, 14.882], [-1.582, 0.357, 15.174], [-7.122, 0.436, 15.906], [-1.961, 2.216, 16.056], [-4.339, 4.135, 16.096], [-0.046, 4.708, 17.565], [0.246, 7.555, 17.503], [-2.41, 6.537, 17.592], [-4.877, 5.669, 17.557], [-2.528, 3.918, 17.388], [-4.736, 8.315, 17.589], [1.115, 3.799, 19.767], [1.337, 6.527, 19.804], [-1.226, 5.612, 19.74], [-3.782, 4.707, 19.771], [-0.983, 8.345, 19.75], [-3.567, 7.432, 19.778], [-0.062, 4.703, 22.035], [0.179, 7.421, 22.035], [-2.395, 6.515, 22.035], [-4.968, 5.609, 22.035], [-2.635, 3.798, 22.035], [-4.727, 8.327, 22.035], [1.104, 3.798, 24.258], [1.345, 6.515, 24.258], [-1.228, 5.609, 24.258], [-3.802, 4.703, 24.258], [-0.988, 8.327, 24.258], [-3.561, 7.421, 24.258]]}, "structure_relaxed_by_DFT": {"cell_angstrom": [[0.481, 5.435, 0.0], [-7.479, 0.0, 0.0], [0.0, 0.0, 29.758]], "elements": ["O", "O", "O", "Li", "Li", "Ta", "Ta", "O", "O", "O", "O", "O", "O", "Li", "Li", "Ta", "Ta", "O", "O", "O", "O", "O", "O", "Li", "Li", "Ta", "Ta", "O", "O", "O", "O", "O", "O", "Li", "Li", "Ta", "Ta", "O", "O", "O", "Mo", "Mo", "Mo", "Mo", "Mo", "Mo", "Mo", "Mo", "Mo", "Mo", "Mo", "Mo", "Mo", "Mo", "Mo", "Mo", "Mo", "Mo", "Mo", "Mo", "Mo", "Mo", "Mo", "Mo"], "positions_angstrom": [[-5.466, 0.146, 5.868], [-0.092, 4.885, 6.548], [-7.205, 2.365, 6.185], [-6.221, 3.917, 5.5], [-3.553, 5.169, 7.16], [-0.966, 3.341, 7.436], [-6.665, 0.72, 7.097], [-2.742, 3.482, 7.128], [-5.316, 4.712, 8.332], [-0.912, 1.531, 8.319], [-0.644, 4.174, 9.078], [-5.748, 1.802, 8.541], [-3.409, 0.478, 9.152], [-4.297, 3.025, 8.436], [-7.16, 2.681, 9.97], [-5.335, 0.293, 9.916], [-1.669, 0.529, 9.919], [-7.137, 0.518, 10.551], [-1.796, 2.178, 10.812], [-4.447, 4.09, 10.821], [-4.693, 1.387, 11.483], [-1.549, 4.94, 11.519], [-6.896, 3.195, 11.814], [-7.118, 5.474, 12.494], [-3.145, 5.437, 12.428], [-1.35, 3.11, 12.489], [-5.068, 3.053, 12.356], [-3.189, 3.273, 13.058], [-5.391, 4.799, 13.406], [-0.914, 1.577, 13.516], [-0.74, 4.267, 13.989], [-5.51, 2.175, 14.122], [-3.417, 0.551, 14.283], [-3.475, 2.745, 14.867], [-7.233, 2.848, 14.815], [-5.231, 0.405, 14.861], [-1.603, 0.351, 15.194], [-7.139, 0.462, 15.7], [-1.891, 2.24, 15.994], [-4.284, 4.148, 16.034], [0.088, 4.832, 17.55], [0.311, 7.606, 17.565], [-2.294, 6.62, 17.607], [-4.676, 5.617, 17.616], [-2.42, 3.977, 17.284], [-4.672, 8.335, 17.564], [1.232, 3.865, 19.77], [1.463, 6.581, 19.782], [-1.102, 5.684, 19.74], [-3.667, 4.744, 19.771], [-0.858, 8.416, 19.728], [-3.448, 7.5, 19.775], [0.051, 4.768, 22.014], [0.292, 7.486, 22.014], [-2.282, 6.58, 22.014], [-4.855, 5.674, 22.014], [-2.522, 3.862, 22.014], [-4.614, 8.392, 22.014], [1.217, 3.862, 24.237], [1.458, 6.58, 24.237], [-1.115, 5.674, 24.237], [-3.689, 4.768, 24.237], [-0.875, 8.392, 24.237], [-3.448, 7.486, 24.237]]}, "notes_on_the_results": {"warnings": ["The film lies on a reconstruction that, when bare, is 0.21 J/m² above the other. The work to part assumes that the face has time to rebuild as it's bared, and would be 2.20 J/m² if it hadn't. A film that is laid cold may stay on the lower reconstruction, where it takes 1.78 J/m² to part.", "The face's reconstructions come from short searches, so the film or the bare face may prefer yet another."], "why_null": "work_to_part_by_PET_MAD_J_per_m2 and given_back_as_sides_relax_J_per_m2 weren't calculated for the slabs that give the work to part."}, "run_times": ["search of a film's placings with PET-MAD (64 atoms): 42 s on 16 vCPUs (AMD EPYC).", "r²SCAN+rVV10 relaxation of a slab, 5 runs (24 to 64 atoms): 42 to 516 s each on 16 vCPUs (AMD EPYC, Intel Xeon).", "r²SCAN+rVV10 single point of a bare slab, 2 runs (40 atoms): 28 to 43 s each on 16 vCPUs (Intel Xeon).", "r²SCAN+rVV10 single point of a bare film in the DFT code, 2 runs (24 atoms): 16 to 28 s each on 16 vCPUs (AMD EPYC, Intel Xeon).", "r²SCAN+rVV10 single point of a joined cell, 2 runs (64 atoms): 37 to 111 s each on 16 vCPUs (AMD EPYC, Intel Xeon).", "r²SCAN+rVV10 single point of a crystal (10 atoms): 14 s on 16 vCPUs (Intel Xeon).", "HSE06 single point of a crystal (10 atoms): 11 s on 16 vCPUs (AMD EPYC).", "search of a film's placings with PET-MAD (64 atoms): 77 s on 16 vCPUs (AMD EPYC).", "r²SCAN+rVV10 relaxation of a joined cell (64 atoms): 132 s on 16 vCPUs (AMD EPYC).", "r²SCAN+rVV10 relaxation of a bare slab, 2 runs (40 atoms): 271 to 725 s each on 16 vCPUs (Intel Xeon).", "r²SCAN+rVV10 relaxation of a bare film in the DFT code, 2 runs (24 atoms): 83 to 179 s each on 16 vCPUs (Intel Xeon)."]}